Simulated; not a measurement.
{"formula": "UNi5", "space_group": "F-43m", "property": "magnetic ground state among collinear orders", "method": {"name": "r²SCAN", "program": "dft", "known_error": "On compounds of Ce, Yb and the actinides in our tests, it told rightly whether a magnet has a net moment or is an antiferromagnet in 29 of 41, and gave moments to 30 of 43 that have no magnetic order."}, "notes": ["The moments are spins alone, and a site's is that within a sphere whose radius is about 0.4 of its atom's shortest bond.", "A label such as Ni1 counts that element's sites, in the structure's order.", "The values with spin–orbit coupling rest on a further run, with no atom moved and the spins started along c. All the others leave it out.", "Moments that are too large can reverse the polarisation's sign, as they do in iron.", "A real form can lie above another if it is made at high pressure or temperature. DFT can also misrank two forms, as r²SCAN puts rutile above anatase, and hcp Co above bcc.", "A partly filled 5f shell has several states in r²SCAN, and a calculation can end in one that is up to 0.1 eV per atom above the lowest, with another gap and another ranking of the magnetic orders. In our tests, r²SCAN's volumes for metals with moments on uranium ran from 4% too small to 7% too large.", "The moments on uranium are the spins alone, without the orbital moment, which opposes the spin and is usually as large or larger. The real moments on uranium, and their order, may be quite different, and in many such metals they vanish.", "In our tests r²SCAN made most magnetic metals' net moments too large, a few by over half. A weak moment can be several times too large, and even a large one may not be real.", "DFT can miss strong correlation in the 5f bands of uranium, so the real states at the Fermi level may be quite different."], "caution": "Some of these results are doubtful; see the notes after them.", "structure": {"cell": {"a": 6.705}, "sites": [["U", "4a", 0, 0, 0], ["Ni", "4c", 0.25, 0.25, 0.25], ["Ni", "16e", 0.6241, 0.6241, 0.6241]], "relaxed_in": "r²SCAN", "starting_structure": "a calculated one from the Materials Project"}, "values": {"magnetic_order": "ferrimagnetic", "kind_of_order_is_decided_in_this_method": true, "net_moment_μB_per_formula_unit": 0.11, "magnetisation_T": 0.018, "site_moments_μB": {"U": -0.81, "Ni1": 0.2, "Ni2": 0.26}, "spin_polarisation_at_fermi_level_percent": -68, "with_spin_orbit": {"sizes_of_spin_moments_μB": {"U": 0.46, "Ni": 0.17}, "net_spin_moment_μB_per_formula_unit": 0.15}, "without_it_on_the_same_k_points": {"sizes_of_spin_moments_μB": {"U": 0.75, "Ni": 0.23}, "net_spin_moment_μB_per_formula_unit": 0.11}, "list_of_orders": [{"order": "parallel spins on U with Ni2 opposed", "energy_meV_per_magnetic_atom": 0}, {"order": "no moments", "energy_meV_per_magnetic_atom": 11.2}]}, "ground_state": {"method": "r²SCAN", "program": "dft", "energy_above_hull_meV_per_atom": 6}, "notes_on_the_results": {"notes": ["By their coarse meshes of k-points, the list's energies can be several meV off.", "The polarisation is averaged over about 0.1 eV, and is negative since it favours the minority spin.", "The crystal lies 6 meV per atom above another structure of this formula, one built by analogy with a form of NpNi₅, in space group P6/mmm.", "This is the lowest state found from six collinear starts. The list's distances and energies, per U, are from rougher runs with fewer k-points, on the structure relaxed from parallel spins. With the two compared states relaxed and with the full k-points, the best other state whose large spins aren't parallel lies 11.1 meV per U higher."]}}